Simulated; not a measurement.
{"property": "capture of carriers at a defect's level", "host": "hafnon, HfSiO₄", "formula": "HfSiO4", "space_group": "I4_1/amd", "defect": "Al on a site of Si", "symbol": "Al_Si", "level": "(+1/0)", "series": ["Capture at the levels of Al_Si in hafnon, HfSiO₄", "Capture at the (+1/0) level of Al_Si in hafnon, HfSiO₄, alone and with a neighbouring defect", "Capture at the (+1/0) level of defects on a site of Si in hafnon, HfSiO₄", "Capture at the (+1/0) level of Al on a cation's site, in several hosts"], "method": "Every value is calculated by DFT, and not measured, in our plane-wave PAW DFT code. Each is under its method's name: the screened hybrid HSE06; DD-r²SCAN, which is r²SCAN with a share of 1/ε∞ = 0.269 of unscreened exact exchange; the middle-range hybrid HISS; or plain r²SCAN, whose gap is too narrow. The cell has 180 sites, on r²SCAN's lattice, with one mean-value k-point and smooth cutoffs centred on 510 eV (HSE06 and HISS) and 540 eV (DD-r²SCAN and r²SCAN). Each charge's start came from a search of many sites, shapes and spins in r²SCAN and HSE06, on an earlier build. HSE06 relaxed those starts. To find two states that a downhill path joins, one charge's structure is then given the other charge and relaxed. Each method relaxed both states at those spins, and followed each along the line through the minima, with closed shells kept unpolarised. Lower electronic states were searched for at both minima's structures, and not at the other points. The points take a looser SCF tolerance than the default, which moved a test's energy by under 0.2 meV. Where the carrier leaves its orbital on the defect, the difference of the two curves is extended as a straight line. Levels have Kumagai and Oba's correction (Phys. Rev. B 89, 195205), and count from that method's own band edges. The ions beyond the cell are added, as a second vibration that a point charge displaces, to the relaxation energies, Huang–Rhys factors, light, barriers and cross-sections. Cross-sections follow Alkauskas, Yan and Van de Walle (Phys. Rev. B 90, 075202), on each method's anharmonic curves. All take HSE06's electron–phonon coupling with the bands within 26 meV of the edge, uncorrected for the cell's charge, and a point charge's Sommerfeld factor at HSE06's harmonic mean mass. That analysis is by our own code. There is no spin–orbit coupling, dispersion term, vibrational entropy or narrowing of the gap by vibrations.", "lab_check": {"result": "This kind missed most of the marks that were set before it was compared with measurements. Only its levels passed. The figures are HSE06's, mostly for Si, Ge and GaN, and no gate oxide or silicon nitride was checked.", "levels": "Passed in HSE06 and DD-r²SCAN, and missed in the other two. 55 of 57 were found, and missed by 0.13 eV on average (10% of the gap), and by up to 0.67. DD-r²SCAN's missed by 0.13, HISS's by 0.18 and r²SCAN's by 0.28. Differences within a host missed by 0.14 eV, which is 90% of their mean size, though those over 0.2 eV had the right sign in 93% of pairs. The only three in oxides (Ga₂O₃ and ZnO) were all about 0.4 eV too shallow (34 to 71% of their depth). HSE06's gaps of GaN and AlN are 8% too narrow, and the other hybrids' 5 to 16% too wide. Oxides' gaps may be further off.", "relaxation_energies": "Missed. 20 were too large by 0.17 eV on average (53% of the measured mean), as an offset and not a factor, and the other hybrids' were larger still. In GaN about 0.07 eV of that comes from how the measured ones are defined. Changes within a host were good to 28%, and those over 0.1 eV had the right sign in 96% of pairs. Ten phonon energies were 37% too low, largely as they leave out the ions beyond the cell.", "light": "Missed. All 16 energies were too low, by 0.45 eV on average (17%; DD-r²SCAN's missed by 12% and HISS's by 11%) and by up to 1.3 in ZnO, though changes over 0.2 eV within a host all had the right sign. Ten widths in GaN were within 11% on average, but their order was unreliable.", "cross_sections": "Missed badly. 30 of 44 got a value. The 16 that release under three times their relaxation energy were off by a median factor of 10, and by up to 10⁵. The other 14 were off by a median factor of about 6,000, and by up to 10¹⁰ or more, nearly all too low, as were all 7 at attractive centres.", "barriers": "Missed. The cross-sections' own had a value for only 11, which missed by 0.02 eV on average, or as much as their size. Of the 16 classical barriers on the curves, 8 were under 0.1 eV, and the rest were 0.12 to 2.3 eV. So a high barrier or a small cross-section here doesn't show that the real capture is slow."}, "known_error": "A random sample, of 69 levels of 25 defects, was repeated in HSE06 in a cell about twice as large, at one k-point. In gaps over 2 eV the levels moved by 0.3% of the gap on average, the relaxation energies by 1.5% of their mean and the barriers by 5% of theirs. In narrower gaps those were 1.3%, 7% and 27%, the last mostly in a few cases. Cross-sections typically moved under twofold, but at worst by over 10⁵ (in Ge). By the later, fuller set of those repeats, about one in nine distances between the minima, and one in seven Huang–Rhys factors, moved by 10% or more. Searching 26 crossings in all coordinates changed their barriers by about 20% of their mean, and lowered 5 by over 0.1 eV. In a small cell, VASP's HSE06 repeated 172 sums of the two relaxation energies to 0.3% of their mean in the wider gaps, and to 0.5% in the narrower. In one more it ended in another electronic state, and was 55% higher. A barrier that rests on an extended curve is rough. Searching 61 defects again, with three times the random moves, found a lower state at 7 of their 183 stable charges (4%).", "definitions": "Q is the mass-weighted distance along the straight line from the higher charge's minimum (x = 0) to the lower's (x = 1). A charge's relaxation energy is its energy at the other's structure above its own minimum. Its phonon energy is from the cell's curvature along Q about that minimum, and its Huang–Rhys factor counts the phonons in its relaxation. A barrier on the curves is the least classical energy at which the two states meet, with the carrier at its band's edge. Tunnelling or a crossing off the line can make a real activation energy far lower, and a repulsive centre's field adds to it. Marcus's is (released − λ)²/4λ, for the mean relaxation energy λ, where the two are within twofold. A capture is inverted if it releases more than the final charge's relaxation energy. Light's energies are vertical ones, between the level and that band's edge. They're given where they lie in the gap and both charges keep the carrier on the defect, and don't show that it glows. A width is at half height, for a Gaussian. It takes one vibration along the line for all those in the cell, and so is narrower than they would give wherever soft and stiff ones both take part. A cross-section is for direct capture by many phonons alone, into one final structure, and is the coefficient over √(3kT/m), with the density-of-states mass. It leaves out capture through excited or hydrogen-like states, other vibrations, Auger capture and light, so a real one can be far larger. The carrier is taken to be in its band, though many oxides trap holes by themselves. A host's atom between the sites, with an empty site beside it, has sometimes just swung aside by about 1 Å, with its bonds whole. A small v is a vacancy.", "notes_with_values_in_HSE06_unless_they_name_another_method": ["Some of these results are doubtful; see the notes after them."], "band_gap_eV": {"HSE06": 7.24, "DD-r²SCAN": 8.59, "HISS": 8.21, "r²SCAN": 5.99}, "level_above_valence_band_eV": {"HSE06": 0.21, "DD-r²SCAN": 0.98, "HISS": 0.77}, "distance_between_the_minima_u½Å": {"HSE06": 2.8, "DD-r²SCAN": 3.07, "HISS": 3.13}, "longest_move_of_an_atom_Å": {"HSE06": 0.17, "DD-r²SCAN": 0.19, "HISS": 0.2}, "part_of_each_relaxation_energy_from_ions_beyond_the_cell_eV": 0.31, "states": [{"charge": 1, "net_spin_μB": 2, "structure_in_HSE06": "One Al lies on a 4-fold site of Si, with 4 O at 1.68 to 1.79 Å.", "relaxation_is_a_rough_one_from_an_extended_curve_in": "HSE06, DD-r²SCAN and HISS", "relaxation_energy_eV": {"HSE06": 0.93, "DD-r²SCAN": 1.25, "HISS": 1.36}, "phonon_energy_meV": {"HSE06": 28, "DD-r²SCAN": 29, "HISS": 30}, "Huang_Rhys_factor": {"HSE06": 26.0, "DD-r²SCAN": 36.0, "HISS": 39.0}}, {"charge": 0, "net_spin_μB": 1, "structure_in_HSE06": "One Al lies on a 4-fold site of Si, with 4 O at 1.70 to 1.81 Å.", "relaxation_energy_eV": {"HSE06": 0.99, "DD-r²SCAN": 1.3, "HISS": 1.42}, "phonon_energy_meV": {"HSE06": 33, "DD-r²SCAN": 33, "HISS": 34}, "Huang_Rhys_factor": {"HSE06": 24.0, "DD-r²SCAN": 33.0, "HISS": 36.0}}], "electron_capture": {"reaction": "Al_Si(+1) + e⁻ → Al_Si(0)", "centre": "attractive", "energy_released_eV": {"HSE06": 7.04, "DD-r²SCAN": 7.6, "HISS": 7.43}, "barrier_rests_on_an_extended_curve_in": "HSE06, DD-r²SCAN and HISS", "barrier_on_the_curves_eV": {"HSE06": "over 2.5", "DD-r²SCAN": "over 2.5", "HISS": "over 2.5"}, "Marcus's_barrier_eV": {"HSE06": "over 2.5", "DD-r²SCAN": "over 2.5", "HISS": "over 2.5"}, "emitted_light_eV": {"HSE06": 6.04, "DD-r²SCAN": 6.3, "HISS": 6.01}, "its_width_at_0_K_eV": {"HSE06": 0.46, "HISS": 0.54}, "doubts_on_the_cross_section": "In HSE06 the capture releases over three times its relaxation energy, where one vibration gives far too little, and other routes usually take over. An attractive centre often captures much faster through its hydrogen-like states.", "direct_multiphonon_cross_section_at_300_K_cm²": {"HSE06": "under 1e-24", "DD-r²SCAN": "under 1e-24", "HISS": "under 1e-24"}, "in_HSE06": {"coupling_eV_per_u½Å": 0.0068, "coupling_taken_at": "Al_Si(+1)", "Sommerfeld_factor_at_300_K": 23.0}}, "hole_capture": {"reaction": "Al_Si(0) + h⁺ → Al_Si(+1)", "centre": "neutral", "energy_released_eV": {"HSE06": 0.21, "DD-r²SCAN": 0.98, "HISS": 0.77}, "barrier_rests_on_an_extended_curve_in": "HSE06, DD-r²SCAN and HISS", "barrier_on_the_curves_eV": {"DD-r²SCAN": 0.02, "HISS": 0.07}, "Marcus's_barrier_eV": {"HSE06": 0.15, "DD-r²SCAN": 0.02, "HISS": 0.07}, "absorbed_light_that_frees_the_carrier_eV": {"HSE06": 1.2, "DD-r²SCAN": 2.29, "HISS": 2.2}, "doubts_on_the_cross_section": "A value over 1.2e-14 cm² passes what s-wave scattering allows at 300 K, so it only shows that the capture is very fast.", "direct_multiphonon_cross_section_at_300_K_cm²": {"HSE06": 6e-17, "DD-r²SCAN": 1.3e-14, "HISS": 1.9e-15}, "its_range_among_the_hybrids_in_decades": 2.3, "in_HSE06": {"coupling_eV_per_u½Å": 0.024, "coupling_taken_at": "Al_Si(+1)", "Sommerfeld_factor_at_300_K": 1.0, "coefficient_at_300_K_cm³_per_s": 3.7e-10, "cross_section_cm²": {"150 K": 5.8e-18, "450 K": 1.8e-16}, "its_activation_energy_near_300_K_eV": 0.08}}, "agreement_between_methods": {"the_level_lies": {"in the gap's lower half": "HSE06, DD-r²SCAN and HISS"}, "the_lower_barrier_on_the_curves_is": {"the hole's": "HSE06, DD-r²SCAN and HISS"}, "the_electron's_capture_is": {"inverted": "HSE06, DD-r²SCAN and HISS"}, "the_hole's_capture_is": {"not inverted": "HSE06, DD-r²SCAN and HISS"}, "range_of_λ_among_the_hybrids_as_percent_of_its_mean": 36}, "atoms_in_HSE06": {"orbital_that_takes_the_carrier": "By Löwdin's projections at x = 0.5 and one k-point, which can make like atoms differ, it has 54% on O4 (mostly p) and 6% on O3 (mostly p), and 4% on the half of the atoms that is furthest from the defect.", "bonds_and_near_distances_that_change_most_Å_from_+1_to_0": ["Hf1–O4 2.366 → 2.205", "Hf2–O4 2.199 → 2.040", "O6–Hf2 2.051 → 2.145", "O4–Al1 1.792 → 1.700", "O5–Hf3 2.319 → 2.238", "Hf2–O7 2.185 → 2.259"], "columns": "atom | place at x = 0, in Å from the defect's middle | move to x = 1, in Å | moments at x = 0 and 1, in μB | Bader charges likewise", "nearest_atoms": ["Al1 | 0.00 0.00 0.00 | 0.16 0.00 -0.06 | 0.04 0.02 | 2.56 2.56", "O1 | 0.15 1.12 1.23 | 0.01 -0.01 -0.01 | 0.02 0.01 | -1.50 -1.49", "O2 | -1.13 -0.15 -1.23 | 0.02 0.01 0.05 | 0.02 0.02 | -1.50 -1.49", "O3 | 0.14 -1.41 1.09 | 0.02 0.01 0.00 | 0.78 0.78 | -0.91 -0.91", "O4 | 1.41 -0.14 -1.10 | 0.01 0.00 -0.09 | 0.78 0.02 | -0.92 -1.49", "Hf1 | 0.09 -0.16 -3.06 | 0.07 0.00 0.07 | 0.00 0.00 | 2.85 2.85", "O5 | 0.20 1.89 -2.53 | -0.05 0.05 -0.05 | 0.04 0.00 | -1.52 -1.54", "Hf2 | 3.56 -0.16 -1.53 | -0.13 0.00 0.00 | 0.01 0.00 | 2.84 2.84", "Hf3 | 0.16 3.14 -4.48 | 0.00 -0.01 0.01 | 0.00 0.00 | 2.85 2.85", "O6 | 5.57 -0.17 -1.09 | -0.04 0.00 0.00 | 0.00 0.00 | -1.53 -1.54", "O7 | 4.67 -0.16 -3.42 | -0.01 0.00 -0.01 | 0.00 0.00 | -1.53 -1.54"]}, "curves_in_HSE06": {"columns": "x | Q in u½Å | the cell's energy in eV above its own minimum, of Al_Si(+1) | of Al_Si(0). Brackets mark a point that the curve leaves out, as one charge's electrons are changing their state there or before it, and a dash one that wasn't obtained.", "points": ["-1.94 | -5.44 | 2.542 | –", "-1.39 | -3.89 | 1.380 | (2.794)", "-0.90 | -2.53 | 0.596 | (1.790)", "-0.45 | -1.27 | 0.152 | 1.153", "0.00 | 0.00 | 0.000 | 0.687", "0.25 | 0.70 | 0.044 | 0.447", "0.50 | 1.40 | 0.160 | 0.222", "0.75 | 2.10 | (0.293) | 0.060", "1.00 | 2.80 | (0.357) | 0.000", "1.39 | 3.89 | (0.517) | 0.162", "1.74 | 4.87 | – | 0.618", "2.10 | 5.86 | – | 1.418", "2.45 | 6.86 | – | 2.621"]}, "host_crystal": {"primitive_cell_Å": ["3.2906 3.2906 2.9854", "-3.2906 -3.2906 2.9854", "3.2906 -3.2906 -2.9854"], "supercell_matrix": [[3, 1, 1], [-1, 0, 2], [-2, -3, -2]], "nearest_image_Å": 13.7, "means_over_directions_in_r²SCAN": {"optical_permittivity": 3.72, "static_permittivity": 11.6, "mean_longitudinal_optical_phonon_meV": 95}, "masses_of_one_band_and_valley_in_HSE06": {"electron": {"density_of_states": 6.1, "harmonic_mean": 2.6}, "hole": {"density_of_states": 3.6, "harmonic_mean": 2.3}}}, "notes_on_the_results": {"notes_with_values_in_HSE06_unless_they_name_another_method": ["The search for starts, in HSE06 or r²SCAN, met a state well under its own lowest Al_Si(+1), at this charge or another, in which the host had rearranged further or another defect had formed. That state wasn't taken as a start.", "The search for starts, in HSE06 or r²SCAN, met a state well under its own lowest Al_Si(0), at this charge or another, in which the host had rearranged further or another defect had formed. That state wasn't taken as a start.", "In HSE06 the carrier moves to other atoms on the way to the conduction band, and the curves follow it. Its first orbital might give a lower barrier.", "In DD-r²SCAN the carrier changes its orbital on the defect between the minima. The curves keep to one orbital, so barriers beyond that change are less sure.", "In r²SCAN a carrier spread over the cell on relaxing, so there are no values."]}, "run_times": ["HSE06 relaxation and search for lower electronic states in our DFT code, 3 runs (180 atoms): 35 to 54 s each on one H100.", "HSE06 in our DFT code: both charges' relaxations, the points of both curves, and the searches for lower electronic states (180 atoms): 397 s on one H100.", "HSE06 relaxation of the perfect supercell, and band edges in the primitive cell, in our DFT code (180 atoms): 23 s on one H200.", "HSE06 electron–phonon couplings with the band edges in our DFT code (180 atoms): 207 s on one H100.", "DD-r²SCAN in our DFT code: both charges' relaxations, the points of both curves, and the searches for lower electronic states (180 atoms): 605 s on one H100.", "DD-r²SCAN relaxation of the perfect supercell, and band edges in the primitive cell, in our DFT code (180 atoms): 21 s on one H200.", "HISS in our DFT code: both charges' relaxations, the points of both curves, and the searches for lower electronic states (180 atoms): 433 s on one H100.", "HISS relaxation of the perfect supercell, and band edges in the primitive cell, in our DFT code (180 atoms): 57 s on one H200.", "r²SCAN in our DFT code: both charges' relaxations, the points of both curves, and the searches for lower electronic states (180 atoms): 786 s on 32 vCPUs (AMD EPYC).", "r²SCAN relaxation of the perfect supercell, and band edges in the primitive cell, in our DFT code (180 atoms): 29 s on 32 vCPUs (AMD EPYC)."]}